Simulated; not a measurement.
{"subject": "Diffusion of one Bi adatom on V(110)", "series": ["Adatoms on V(110), in which the adatom changes", "Bi adatoms on metals' bcc (110) faces, in which the substrate's metal changes"], "substrate": "The cell has V₆₄ and one adatom, in 10.25 × 10.25 Å at 109°, and is 21.7 Å high. It was cut from the bcc crystal (a = 2.959 Å in PBEsol), with close-packed rows along x, and its lowest 32 atoms are held. The clean slab was relaxed in each semilocal method, also from one random shake, which found nothing lower by over 0.02 eV. No other reconstruction was tried, whatever the real face does.", "method": {"PBEsol": "Plane-wave PAW in the DFT code, with a cutoff of 420 eV (the middle of a smooth one), 3 × 3 k-points centred on Γ, Gaussian smearing of 0.15 eV extrapolated to zero, and a dipole correction. Sites and saddles were run without spin, unless a test of each found a lower magnetic state. Each site and saddle is converged to 0.03 eV/Å on DFT's own forces, and each saddle's DFT curvature along its path is negative or nearly zero, unless a doubt says otherwise. Forces had an SCF tolerance of 1e-6 eV an atom, which is looser than the default. Each energy had the default, and the program's search for lower electronic states. In a magnetic slab that search keeps the order of the slab's moments.", "r²SCAN+rVV10": "Converged in the same way at its own lattice constant (+0.6%), with a cutoff of 450 eV. Its points began at PBEsol's, and it had no search of its own for other sites or paths.", "RPBE": "Converged in the same way at its own lattice constant (+2.1%), with a cutoff of 420 eV. Its points began at PBEsol's, and it had no search of its own for other sites or paths.", "search": "The learned potential PET-OMat-S v1.0.0 and then PET-OMAD-S v1.0.0, corrected to this case's 12 PBEsol points, proposed the structures. From 6 unlike places it found 1 site and traced 2 paths between sites, and 5 exchanges with one surface atom, of which DFT followed the lowest if it came within about 0.6 eV of the hops. Every energy here is DFT's, but which sites a saddle joins, and the stability of each point in other directions, rest on that corrected potential. An exchange that DFT didn't follow can still end far below the adatom's lowest site.", "left_out": "The energies have no zero-point or thermal part, and no spin–orbit coupling. The cell is neutral, and the surface has no defects but those named."}, "known_errors": ["Against 87 measured barriers on flat faces, mostly of metals, r²SCAN+rVV10's median error is 26% (0.08 eV), more often too high than too low, which misses our mark of 20%. Between cases that share an adatom or a substrate and differ by over 0.1 eV, it has the right order in 169 of 186 pairs, with a mean error of 47% of the mean difference. The measurements have errors too, and those of different laboratories sometimes differ severalfold. On the 67 that all three have, the median errors are 25% in r²SCAN+rVV10, 26% in PBEsol and 19% in RPBE.", "Against 26 measured adsorption energies of metal atoms, nearly all on metals, r²SCAN+rVV10's median error is 26% (0.53 eV; always guessing the measured median gives 15%), and it binds too strongly in 21. That misses our mark of 10%.", "A harder search from other starts, begun on another potential, was made for 24 random cases of this sort. It changed none of 31 barriers by over 0.03 eV, and 2 more had a value in only one of the searches. Rearranged structures are only met by chance, and it met one over 0.1 eV below the usual search's lowest in 1 of those cases. In one its lowest site was 1.6 eV (20%) higher.", "In 15 random cases on flat metals, two more layers with a finer k-mesh and more vacuum changed barriers by a mean of 0.01 eV (2% of their mean size) and at most 0.03 eV, and adsorption energies by a mean of 0.04 eV (1% or less of their mean size) and at most 0.14 eV. In 1 case the larger cell gave no barrier. In one more the two cells' lowest sites were unlike structures, 2.8 eV apart.", "In 11 random cases on flat metals, a wider cell changed barriers by a mean of 0.01 eV (3% of their mean size) and at most 0.07 eV, and adsorption energies by a mean of 0.04 eV (1% of their mean size) and at most 0.11 eV. In one more the two cells' lowest sites were unlike structures, 1.1 eV apart."], "meanings": "An adsorption energy is from the clean slab and the free atom, and is negative where the atom binds. A barrier for hopping is the highest saddle on the lowest route that was found from the adatom's lowest site to a copy of it, less that site's energy. A structure counts as rearranged, and not as a site, if an atom of the slab has left its place, or if the adatom lies over 2 Å below where it would touch the slab from above (by covalent radii).", "doubts": ["Some of these results are doubtful; see the notes after them."], "energies_eV": {"barrier for hopping, in the easiest direction": {"PBEsol": 0.108, "r²SCAN+rVV10": 0.144, "RPBE": 0.129}, "adsorption energy": {"PBEsol": -4.371, "r²SCAN+rVV10": -3.973, "RPBE": -3.572}}, "agreement_between_methods": ["The barrier for hopping spans 0.036 eV among these 3 methods, or 28% of their mean size.", "The adsorption energy spans 0.799 eV among these 3 methods, or 20% of their mean size.", "They agree on the sign of each energy that more than one of them gives."], "rates_per_second": {"about": "At 25, 100, 250 and 400 °C, for crossing one copy of that saddle from the site that its barrier counts from, by transition-state theory with no tunnelling or recrossing. Every method takes PBEsol's prefactors, which treat the adatom alone, on a held slab, as a quantum harmonic oscillator. The prefactors haven't been checked against measurements, and an error of 0.1 eV in a barrier changes a rate 49-fold at 25 °C and 5.6-fold at 400 °C.", "hopping, in the easiest direction": {"prefactor": "9.7e11, 9.7e11, 9.7e11, 9.7e11 (from vibrations of 1.0, 1.6 and 3.3 THz at the site, and 1.6 and 3.4 THz across the saddle)", "note": "The barrier is under 3 kT from 250 °C in PBEsol and RPBE, and from 400 °C in r²SCAN+rVV10. The motion is then no longer by separate hops, and the rate is only a scale.", "PBEsol": "1.4e10, 3.4e10, 8.8e10, 1.5e11", "r²SCAN+rVV10": "3.6e9, 1.1e10, 4.0e10, 8.1e10", "RPBE": "6.4e9, 1.8e10, 5.5e10, 1.0e11", "fastest_over_slowest": "4.1, 3.1, 2.2, 1.9"}}, "routes_in_PBEsol": {"barrier for hopping, in the easiest direction": "Routes of this height span the whole plane. On the corrected potential one of them has 1 move, of 2.6 Å, and advances by (-0.8, 2.4) Å."}, "sites_and_saddles_in_PBEsol": {"lowest site": {"place": "a long bridge (the lattice's own site)", "nearest_neighbours_A": "2 V at 2.73, 2 V at 3.02", "height_over_the_clean_slab's_outermost_atom_A": 2.24, "most_displaced_atom_of_the_slab": "V, by 0.07 Å", "adatom's_Bader_charge_e": -0.42, "adatom's_Hirshfeld_moment_muB": 0.0, "change_in_the_work_function_eV": -0.13, "atoms_around_the_adatom_A": "Bi 0.00 0.00 0.00; V 0.89 1.27 -2.25; V -0.90 -1.26 -2.25; V 1.70 -1.20 -2.20; V -1.70 1.20 -2.20; V 0.00 0.00 -4.20; V 3.40 1.19 -2.21; V 0.01 -3.60 -2.21; V -3.40 -1.19 -2.21; V -0.01 3.60 -2.21"}, "saddle of the hop": {"energy_over_the_lowest_site_eV": 0.108, "place": "a short bridge", "nearest_neighbours_A": "2 V at 2.71, 2 V at 3.18", "height_over_the_clean_slab's_outermost_atom_A": 2.22, "most_displaced_atom_of_the_slab": "V, by 0.19 Å", "adatom's_Bader_charge_e": -0.42, "adatom's_Hirshfeld_moment_muB": 0.0, "change_in_the_work_function_eV": -0.13, "adatom's_rough_share_of_the_motion_along_the_path": 0.93, "atoms_around_the_adatom_A": "Bi 0.00 0.00 0.00; V 1.45 -0.03 -2.29; V -1.45 0.03 -2.29; V 0.42 2.32 -2.13; V -0.42 -2.32 -2.13; V -2.15 2.41 -2.19; V 2.15 -2.42 -2.19"}}, "clean_surface": {"work_function_eV": {"PBEsol": 4.88, "r²SCAN+rVV10": 4.93, "RPBE": 4.61}, "top_layer's_d_band_centre_from_the_Fermi_level_eV": {"PBEsol": {"V": 0.76}}, "largest_Hirshfeld_moment_of_an_atom_muB": {"PBEsol": 0.0, "r²SCAN+rVV10": 1.69, "RPBE": 0.61}}, "free_atom": {"moment_muB": {"PBEsol": 3.0, "r²SCAN+rVV10": 3.0, "RPBE": 3.0}}, "notes_on_the_results": {"doubts": ["For the lowest site, the program warned in RPBE of saddle point.", "The clean slab is magnetic in r²SCAN+rVV10 (up to 1.69 μB on an atom) and RPBE (up to 0.61 μB on an atom), but not in PBEsol. That magnetism may be an error of the functional, which its values then carry."]}, "run_times": ["r²SCAN+rVV10 relaxation of a bulk metal in the DFT code (1 atoms): 10 s on 8 vCPUs (AMD EPYC).", "r²SCAN+rVV10 relaxation of a clean slab (64 atoms): 3,314 s on 16 vCPUs (AMD EPYC).", "PBEsol relaxation of a bulk metal in the DFT code (1 atoms): 11 s on 8 vCPUs (AMD EPYC).", "PBEsol relaxation of a clean slab, 2 runs (64 atoms): 143 to 254 s each on 16 vCPUs (AMD EPYC).", "search for sites and paths on the learned potential PET-OMat-S v1.0.0 (65 atoms): 351 s on 8 vCPUs (AMD EPYC).", "PBEsol single points that steer the search in the DFT code, 3 runs (65 atoms): 11 to 17 s each on one H100.", "search for sites and paths on the learned potential PET-OMAD-S v1.0.0, corrected to the DFT points so far, 3 runs (65 atoms): 58 to 316 s each on 8 vCPUs (AMD EPYC, Intel Xeon).", "PBEsol points that settle a minimum, and its search for lower states, in the DFT code (65 atoms): 81 s on one H100.", "PBEsol points that settle a saddle, and its search for lower states, in the DFT code (65 atoms): 38 s on one H100.", "PBEsol single point of a clean slab, with the search for lower states, in the DFT code (64 atoms): 211 s on 16 vCPUs (AMD EPYC).", "PBEsol states of a free atom in the DFT code (1 atoms): 13 s on 8 vCPUs (AMD EPYC).", "PBEsol single points for the adatom's vibrations in the DFT code, 2 runs (65 atoms): 16 to 23 s each on one H100.", "r²SCAN+rVV10 single point of a clean slab, with the search for lower states, in the DFT code (64 atoms): 367 s on 16 vCPUs (AMD EPYC).", "r²SCAN+rVV10 states of a free atom in the DFT code (1 atoms): 44 s on 8 vCPUs (AMD EPYC).", "r²SCAN+rVV10 points that settle a minimum, and its search for lower states, in the DFT code (65 atoms): 50 s on one H100.", "r²SCAN+rVV10 points that settle a saddle, and its search for lower states, in the DFT code (65 atoms): 56 s on one H100.", "RPBE relaxation of a bulk metal in the DFT code (1 atoms): 10 s on 8 vCPUs (AMD EPYC).", "RPBE relaxation of a clean slab, 2 runs (64 atoms): 353 to 383 s each on 16 vCPUs (AMD EPYC).", "RPBE single point of a clean slab, with the search for lower states, in the DFT code (64 atoms): 347 s on 16 vCPUs (AMD EPYC).", "RPBE states of a free atom in the DFT code (1 atoms): 14 s on 8 vCPUs (AMD EPYC).", "RPBE points that settle a minimum, and its search for lower states, in the DFT code (65 atoms): 54 s on one H100.", "RPBE points that settle a saddle, and its search for lower states, in the DFT code (65 atoms): 40 s on one H100."]}